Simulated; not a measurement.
{"formula": "MoCr4Ru", "space_group": "F-43m", "property": "plasma frequency and Fermi velocity", "method": {"name": "r²SCAN", "program": "The DFT code and BoltzTraP2 26.3.1", "known_error": "In our tests on 28 metals, its plasma frequencies missed the measured ones by 13% in the median and were mostly too high, most of all in the magnets Fe and FeSn, at 1.7 and 2.6 times the measured."}, "notes": ["BoltzTraP2 interpolated the bands from 256 irreducible k-points. The sums over the Fermi surface are at 300 K, without spin–orbit coupling. The plasma frequency is Drude's, unscreened. All electrons are taken to have one mean free path λ, which isn't calculated. Correlations that make electrons heavier are left out.", "The remaining notes are on the crystal's structure and ground state.", "r²SCAN puts the magnetic metals Cr, Fe and Co too low in energy beside many of their compounds, so one that has been made can seem unstable, most of all where that element is among its competing phases."], "structure": {"cell": {"a": 6.695}, "sites": [["Mo", "4a", 0, 0, 0], ["Cr", "16e", 0.6264, 0.6264, 0.6264], ["Ru", "4c", 0.25, 0.25, 0.25]], "relaxed_in": "r²SCAN", "starting_structure": "a calculated one from the Alexandria database"}, "values": {"plasma_frequency_eV": 3.78, "rms_fermi_velocity_1e5_m_per_s": 2.76, "resistivity_times_mean_free_path_1e-16_ohm_m2": 9.99}, "ground_state": {"method": "r²SCAN", "program": "dft", "energy_above_hull_meV_per_atom": 297, "magnetic_order": "none"}, "notes_on_the_results": {"notes": ["On their own k-mesh, these sums have 0.89 states per eV and atom at the Fermi level."]}, "run_times": {"this_property": ["r²SCAN single point with band energies, 5 runs (6 atoms, 9×9×9 k-mesh): from 6 s (bands at 45 k-points) to 32 s (bands at 320 k-points) on 4 vCPUs, summing to 94 s.", "BoltzTraP2, band interpolation and Boltzmann transport, 3 runs (6 atoms, 6 bands): from 6 s (45 irreducible k-points) to 8 s (256 irreducible k-points) on 4 vCPUs (AMD EPYC), summing to 21 s.", "Together these used 7.7 vCPU-minutes."]}}